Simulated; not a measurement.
{"formula": "Pd5Cu3", "space_group": "Cmmm", "property": "Bader charges", "method": {"name": "r²SCAN, with Bader's analysis of the density", "program": "our DFT code", "known_error": "In our tests on over 100 crystals, our DFT code's and VASP's mean charges of an element differed by 0.01 e in the median, and by about 0.3 e at most, in perchlorates, where our DFT code's match a calculation with all the electrons."}, "notes": ["Sites are numbered by element in the order of the structure's list, and are given only where an element's atoms differ by 0.05 e or more.", "A Bader charge is not an oxidation state: in a salt it's usually smaller, and in an alloy it also counts how the atoms share the space.", "Our own script averages the atoms' charges, and gives any maximum of the density on a bond between two like atoms of a non-metal or metalloid to those atoms.", "Electrons between the atoms, as in an electride, count as an atom's unless the density has a maximum there."], "values": {"mean_charges_e": {"Pd": -0.17, "Cu": 0.28}, "charges_of_unlike_sites_e": {"Pd1": -0.11, "Pd2": -0.17, "Pd3": -0.18}, "mean_basin_volumes_Å3": {"Pd": 15.3, "Cu": 11.1}}, "structure": {"cell": {"a": 7.433, "b": 7.705, "c": 3.836}, "sites": [["Pd", "2a", 0, 0, 0], ["Pd", "4e", 0.25, 0.25, 0], ["Pd", "4h", 0.2641, 0, 0.5], ["Cu", "2b", 0.5, 0, 0], ["Cu", "4j", 0, 0.2452, 0.5]], "relaxed_in": "r²SCAN", "starting_structure": "a calculated one from the Open Quantum Materials Database"}, "ground_state": {"method": "r²SCAN", "program": "our DFT code", "energy_above_hull_meV_per_atom": 15, "magnetic_order": "none"}, "run_times": {"this_property": ["Our DFT code, r²SCAN single point with Bader charges (8 atoms, 800 k-points): 41 s on 4 vCPUs (AMD EPYC)."]}}